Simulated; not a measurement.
{"formula": "BiFePtO6", "space_group": "P-31c", "property": "altermagnetism and spin splitting", "method": {"name": "r²SCAN+U (U = 2.5 eV on Fe)", "program": "dft", "known_error": "Its classing of a given order agreed with a second analysis for all 137 antiferromagnets in our tests, so it is as sure as the calculated order and structure."}, "notes": ["The values leave out spin–orbit coupling.", "The remaining notes are on the crystal's structure and ground state.", "r²SCAN+U can choose the wrong magnetic order, or give one to a crystal that really has none."], "caution": "The crystal's structure or ground state is in some doubt; see the notes after the results.", "values": {"is_altermagnet": false, "largest_spin_moment_within_a_sphere_μB": 3.9}, "structure": {"cell": {"a": 5.145, "c": 9.208}, "sites": [["Bi", "2b", 0, 0, 0], ["Fe", "2c", "1/3", "2/3", 0.25], ["Pt", "2d", "2/3", "1/3", 0.25], ["O", "12i", -0.001, 0.3517, 0.6323]], "relaxed_in": "r²SCAN+U (U = 2.5 eV on Fe)", "starting_structure": "a calculated one from the Alexandria database"}, "ground_state": {"method": "r²SCAN+U", "program": "dft", "energy_above_hull_meV_per_atom": 74, "magnetic_order": "antiferromagnetic"}, "notes_on_the_results": {"notes": ["In the calculated order, spins are opposed in 2/3 of the Fe–Fe pairs at 5.15 Å and in 2/3 at 5.48 Å. The real crystal's pattern can be another.", "It isn't an altermagnet, since a translation takes one spin's atoms to the other's, which makes the two spins' bands the same at every k-point. None of the orders that were searched is one.", "The remaining notes are on the crystal's structure and ground state.", "The crystal comes out as a metal with its U, which suits insulators: a U favours moments, and an order of charges or orbitals that would open a gap can be missed."]}}